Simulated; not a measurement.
{"material": "amorphous SiO₂/largely crystalline HfO₂ with an oxide layer of 75% Yb and 25% Sr", "family": "dipole layers between amorphous silica and largely crystalline hafnia", "design": {"dopant": "Yb", "codopant": "Sr", "share": 25}, "added_cations_1e14_per_cm2": {"Sr": 1.81, "Yb": 5.44}, "method": "Learned potentials made this structure. NEP89 quenched the two films, and PET-MAD relaxed them, and then, with every mass set to 25 u, melted the middle of the stack at 5000 K, held it at 3200 K for 4.5 ps, cooled it to 1400 K in 9 ps and then to 100 K, and relaxed it. r²SCAN in VASP at 420 eV (PAW, Γ point, dipole correction) then relaxed it for up to 12 steps, towards 0.12 eV/Å. Atoms tagged 0 stayed where the potentials put them, and those tagged 2 moved as one body. A threshold shift is the vacuum step of a blank, which is the same stack with a layer of HfO₂, less this stack's. The learned potential is poor for open 4f shells, so it melted Lu in place of Yb, and only the DFT relaxation tells the two apart. There Yb is trivalent, with its 4f electrons held in the core, so their levels are left out of the gap. Our DFT code has no PAW file of Eu, Gd or Yb with 4f in the core, so VASP calculated these cells. The undoped ones are our DFT code's.", "check_against_measurements": "This method missed its check: for six elements, differences between mean shifts were 0.32 V off, where 0.25 was allowed and predicting no change gives 0.44. That supports a large change's direction, and not its size. The other quantities are unchecked. Measured with Sr alone, in other stacks: the most negative of five caps of unknown dose (Kirsch et al., Applied Physics Letters, 2008), whose shifts were 0.25 to 0.6 V in size (Sivasubramani et al., VLSI Symposium 2007). No measured shift was compared for Yb.", "limits": "There is no silicon channel, gate metal or fixed charge, and the layer was put at the interface by hand. The potentials have no explicit long-range electrostatics. PET-MAD's energies favour large dipoles more than r²SCAN's do, so it probably exaggerates differences between layers. The slab's free faces can set its gap. The melt's height is fixed by an assumed volume for each oxide, which the added thickness mostly repeats.", "note": "This is one small glass. Its step scatters from glass to glass by 0.6 to 1.2 V, depending on the layer, so only the mean of many is a prediction. A state's shares are of its weight inside VASP's PAW spheres, and another division would give other shares.", "zero_of_the_shifts": "The blank only adds HfO₂ to HfO₂, which should shift nothing, yet its vacuum step lies 0.26 ± 0.05 V from that of the stack with no layer, for an unknown cause. So the zero of these shifts is unsure by about that much, and those from the blank were mostly more negative than the measured ones.", "threshold_shift_of_all_cells_V": {"mean": -0.468, "standard_error": 0.078, "cells": 127, "mean_from_the_stack_with_no_layer": -0.205}, "r2SCAN": {"vacuum_step_hafnia_less_silica_eV": -1.925, "slab_gap_eV": 3.826, "highest_filled_state_shares": {"O": 0.91, "Si": 0.0, "Hf": 0.0, "Yb": 0.08, "Sr": 0.0}, "lowest_empty_state_shares": {"O": 0.22, "Si": 0.0, "Hf": 0.7, "Yb": 0.07, "Sr": 0.01}, "threshold_shift_V": 0.463, "largest_force_left_eV_per_angstrom": 0.223, "dopants": {"Sr": {"effective_coordination_number": 5.54, "oxygen_bond_angstrom": 2.551, "share_of_its_oxygens_on_Si": 0.55, "share_of_its_oxygens_on_Hf": 0.55}, "Yb": {"effective_coordination_number": 5.16, "oxygen_bond_angstrom": 2.183, "share_of_its_oxygens_on_Si": 0.67, "share_of_its_oxygens_on_Hf": 0.37}}, "Si_O_Si_bridges": 40, "oxygens_on_one_Si": 16, "O_O_bonds": 0}, "structure_from_the_learned_potentials": {"cell_angstrom": [10.5, 10.5, 29.0], "elements": "O Si O O O O O O O O O O O Si Si Si O O Si Si O O O O Si Si O Si Si O Si O Si O O O O Si O Si Si O O O Si O O O O O Si O O O O O O O Si O Si O Si O O Si Si Si Si O O O Hf O O Hf Hf O O O O O O O O O O O O Hf O O O Hf O Hf O O O O O O Hf O Hf O O Hf Hf Hf O O Hf O O O Hf Hf O O O O Hf O Hf Hf O Hf O Hf O Hf O O Hf Hf O O O Hf O O O Hf O Yb O O O O O Yb O Yb Yb O O Sr Yb Sr Yb O O", "tags": "0110011100010000110011011111000110010011100000101001011000011110001100111112112222211121222111121121222111221121222211221121212211222112221112121111111111111111111", "positions_angstrom": [[9.02, 7.674, 6.032], [2.023, 6.776, 12.129], [3.607, 8.303, 10.476], [6.569, 7.898, 8.642], [5.704, 0.952, 7.684], [2.755, 10.234, 12.247], [6.801, 0.66, 13.375], [2.663, 1.43, 9.998], [7.184, 9.766, 6.094], [5.627, 4.313, 5.466], [6.888, 3.154, 7.351], [10.052, 2.18, 11.69], [9.786, 10.264, 5.992], [10.114, 6.482, 6.37], [3.222, 9.884, 6.312], [6.782, 3.162, 5.722], [0.794, 6.643, 13.145], [0.039, 5.174, 15.207], [4.653, 4.762, 6.732], [9.652, 3.538, 6.007], [5.426, 5.929, 10.217], [3.032, 7.78, 12.934], [3.261, 10.345, 7.864], [5.956, 2.58, 9.683], [4.368, 5.042, 11.047], [2.187, 8.022, 9.658], [1.578, 9.519, 9.62], [9.278, 5.18, 14.222], [9.175, 4.836, 8.629], [6.327, 1.685, 5.232], [5.993, 0.391, 6.16], [7.186, 10.103, 10.119], [3.688, 8.977, 12.002], [0.166, 2.249, 5.865], [3.303, 5.57, 6.307], [9.537, 4.706, 12.682], [5.41, 5.811, 7.698], [2.508, 6.942, 6.724], [4.712, 1.699, 11.954], [4.715, 5.163, 14.032], [7.766, 8.816, 9.388], [2.224, 7.022, 8.317], [3.272, 8.268, 6.232], [9.987, 6.098, 7.962], [8.67, 9.215, 6.523], [1.891, 0.118, 5.691], [8.561, 7.919, 10.491], [4.352, 3.371, 7.568], [5.245, 3.812, 14.807], [10.084, 5.055, 5.56], [0.534, 0.724, 6.394], [9.572, 4.291, 10.122], [1.067, 7.062, 6.013], [2.32, 2.502, 12.363], [5.057, 4.768, 12.492], [8.748, 9.251, 8.144], [8.274, 3.358, 5.151], [9.363, 3.619, 7.59], [5.638, 2.512, 8.157], [3.807, 3.684, 10.408], [5.984, 9.834, 13.803], [2.927, 5.72, 11.372], [9.225, 3.534, 11.54], [4.597, 10.316, 5.592], [0.81, 0.624, 8.024], [6.348, 6.304, 8.898], [3.418, 2.322, 11.189], [7.124, 7.167, 14.84], [2.168, 0.381, 8.914], [7.698, 5.417, 8.893], [8.53, 6.711, 14.006], [1.169, 7.419, 10.845], [10.369, 10.048, 15.136], [7.442, 5.59, 18.671], [7.249, 6.873, 16.412], [2.016, 0.725, 23.417], [4.003, 9.742, 16.728], [0.249, 3.569, 20.234], [3.765, 7.124, 23.848], [3.764, 9.931, 23.789], [7.263, 9.933, 23.797], [7.266, 1.874, 23.847], [3.765, 4.682, 23.794], [9.086, 8.331, 18.218], [3.498, 1.248, 16.772], [3.39, 8.016, 16.066], [9.005, 4.728, 21.841], [0.033, 0.617, 19.166], [9.014, 7.45, 22.033], [9.014, 0.728, 23.419], [5.514, 9.976, 21.835], [5.222, 9.215, 12.494], [1.183, 0.889, 14.592], [6.981, 7.598, 18.465], [5.699, 3.191, 18.269], [2.015, 5.976, 23.421], [7.416, 8.509, 20.192], [5.308, 8.698, 17.763], [9.004, 9.977, 21.835], [6.82, 2.246, 16.048], [7.263, 4.684, 23.802], [5.514, 4.728, 21.84], [5.516, 0.726, 23.421], [7.286, 3.636, 20.285], [5.653, 4.754, 19.689], [0.39, 8.707, 20.137], [3.765, 1.872, 23.847], [0.266, 3.312, 22.321], [3.764, 6.976, 17.93], [1.806, 4.828, 19.663], [2.013, 4.724, 21.838], [2.11, 3.585, 18.072], [3.767, 8.562, 22.318], [2.016, 2.197, 22.029], [5.515, 7.449, 22.035], [2.012, 9.972, 21.834], [1.737, 10.392, 19.739], [9.029, 4.485, 19.622], [0.263, 9.932, 23.786], [0.266, 7.124, 23.847], [3.302, 1.069, 19.559], [2.583, 6.663, 19.537], [0.266, 8.561, 22.317], [3.769, 3.883, 20.074], [7.265, 3.317, 22.324], [8.995, 9.783, 19.683], [7.266, 7.126, 23.849], [3.766, 3.313, 22.321], [10.453, 5.914, 19.154], [8.037, 1.686, 17.432], [0.267, 1.873, 23.846], [9.014, 5.978, 23.424], [5.517, 2.2, 22.035], [5.323, 6.755, 19.411], [0.598, 7.666, 18.243], [5.516, 5.977, 23.425], [9.015, 2.201, 22.033], [0.264, 4.682, 23.792], [0.491, 8.469, 16.139], [3.768, 2.503, 18.337], [2.347, 9.146, 18.262], [2.015, 7.446, 22.031], [7.624, 0.362, 18.773], [7.265, 8.566, 22.321], [3.201, 5.411, 14.397], [6.494, 4.489, 16.614], [9.375, 0.89, 16.217], [1.799, 6.352, 17.247], [8.094, 4.286, 14.889], [4.677, 5.343, 17.38], [8.98, 3.369, 17.902], [9.643, 7.749, 12.184], [4.896, 10.201, 14.961], [6.636, 1.293, 11.087], [1.764, 6.762, 15.174], [10.076, 9.58, 13.212], [7.029, 8.724, 14.402], [0.483, 3.078, 16.384], [0.952, 0.84, 12.374], [3.588, 1.746, 14.271], [6.931, 2.744, 13.946], [5.807, 6.334, 14.4], [7.693, 3.062, 11.922]]}, "structure_after_r2SCAN": {"cell_angstrom": [10.5, 10.5, 29.0], "elements": "O Si O O O O O O O O O O O Si Si Si O O Si Si O O O O Si Si O Si Si O Si O Si O O O O Si O Si Si O O O Si O O O O O Si O O O O O O O Si O Si O Si O O Si Si Si Si O O O Hf O O Hf Hf O O O O O O O O O O O O Hf O O O Hf O Hf O O O O O O Hf O Hf O O Hf Hf Hf O O Hf O O O Hf Hf O O O O Hf O Hf Hf O Hf O Hf O Hf O O Hf Hf O O O Hf O O O Hf O Yb O O O O O Yb O Yb Yb O O Sr Yb Sr Yb O O", "tags": "0110011100010000110011011111000110010011100000101001011000011110001100111112112222211121222111121121222111221121222211221121212211222112221112121111111111111111111", "positions_angstrom": [[9.02, 7.674, 6.032], [2.064, 6.647, 12.05], [3.631, 8.223, 10.452], [6.569, 7.898, 8.642], [5.704, 0.952, 7.684], [2.977, 10.095, 12.355], [6.97, 0.393, 13.183], [2.67, 1.332, 10.075], [7.184, 9.766, 6.094], [5.627, 4.313, 5.466], [6.888, 3.154, 7.351], [10.287, 1.935, 11.358], [9.786, 10.264, 5.992], [10.114, 6.482, 6.37], [3.222, 9.884, 6.312], [6.782, 3.162, 5.722], [0.87, 6.464, 13.094], [0.348, 4.965, 15.16], [4.653, 4.762, 6.732], [9.652, 3.538, 6.007], [5.437, 5.898, 10.204], [3.086, 7.607, 12.912], [3.261, 10.345, 7.864], [6.0, 2.639, 9.67], [4.416, 4.924, 10.972], [2.203, 8.008, 9.644], [1.601, 9.51, 9.646], [9.629, 4.9, 14.122], [9.175, 4.836, 8.629], [6.327, 1.685, 5.232], [5.993, 0.391, 6.16], [7.166, 10.051, 10.078], [3.814, 8.793, 12.0], [0.166, 2.249, 5.865], [3.303, 5.57, 6.307], [9.959, 4.272, 12.668], [5.41, 5.811, 7.698], [2.508, 6.942, 6.724], [4.816, 1.592, 11.865], [4.988, 4.867, 13.924], [7.787, 8.778, 9.378], [2.224, 7.022, 8.317], [3.272, 8.268, 6.232], [9.987, 6.098, 7.962], [8.67, 9.215, 6.523], [1.891, 0.118, 5.691], [8.601, 7.912, 10.496], [4.352, 3.371, 7.568], [5.63, 3.545, 14.665], [10.084, 5.055, 5.56], [0.534, 0.724, 6.394], [9.644, 4.268, 10.094], [1.067, 7.062, 6.013], [2.452, 2.364, 12.43], [5.153, 4.531, 12.356], [8.748, 9.251, 8.144], [8.274, 3.358, 5.151], [9.363, 3.619, 7.59], [5.638, 2.512, 8.157], [3.787, 3.585, 10.341], [6.251, 9.516, 13.634], [2.982, 5.617, 11.301], [9.481, 3.311, 11.418], [4.597, 10.316, 5.592], [0.81, 0.624, 8.024], [6.348, 6.304, 8.898], [3.493, 2.249, 11.196], [7.395, 6.858, 14.652], [2.168, 0.381, 8.914], [7.698, 5.417, 8.893], [8.789, 6.367, 13.839], [1.199, 7.37, 10.826], [10.694, 9.81, 15.118], [7.838, 5.188, 18.472], [7.523, 6.576, 16.228], [2.429, 0.288, 23.214], [4.365, 9.311, 16.628], [0.642, 3.157, 20.042], [4.178, 6.687, 23.645], [4.178, 9.494, 23.586], [7.677, 9.496, 23.594], [7.68, 1.437, 23.644], [4.179, 4.244, 23.591], [9.473, 7.902, 18.056], [3.899, 0.822, 16.648], [3.795, 7.6, 15.939], [9.419, 4.291, 21.638], [0.422, 0.183, 19.022], [9.427, 7.012, 21.83], [9.428, 0.29, 23.216], [5.927, 9.539, 21.632], [5.383, 8.891, 12.401], [1.394, 0.747, 14.588], [7.355, 7.199, 18.307], [6.167, 2.691, 18.116], [2.429, 5.539, 23.218], [7.832, 8.069, 20.028], [5.678, 8.282, 17.653], [9.418, 9.54, 21.632], [7.201, 1.907, 15.898], [7.676, 4.247, 23.599], [5.928, 4.291, 21.637], [5.93, 0.289, 23.217], [7.703, 3.234, 20.097], [6.056, 4.326, 19.503], [0.788, 8.281, 19.96], [4.178, 1.435, 23.644], [0.679, 2.875, 22.118], [4.163, 6.535, 17.777], [2.207, 4.395, 19.48], [2.426, 4.286, 21.635], [2.515, 3.173, 17.892], [4.18, 8.124, 22.115], [2.429, 1.76, 21.826], [5.929, 7.012, 21.832], [2.426, 9.535, 21.631], [2.133, 9.985, 19.575], [9.437, 4.112, 19.45], [0.676, 9.494, 23.583], [0.679, 6.687, 23.644], [3.672, 0.677, 19.381], [3.03, 6.199, 19.382], [0.679, 8.124, 22.114], [4.187, 3.438, 19.896], [7.679, 2.88, 22.121], [9.39, 9.358, 19.496], [7.68, 6.688, 23.646], [4.179, 2.876, 22.118], [10.878, 5.498, 18.982], [8.268, 1.357, 17.408], [0.68, 1.435, 23.643], [9.427, 5.541, 23.221], [5.931, 1.762, 21.832], [5.743, 6.327, 19.253], [0.984, 7.276, 18.089], [5.93, 5.54, 23.222], [9.429, 1.764, 21.83], [0.677, 4.245, 23.589], [0.889, 8.204, 16.043], [4.174, 2.1, 18.166], [2.749, 8.728, 18.132], [2.428, 7.009, 21.828], [7.98, -0.08, 18.662], [7.678, 8.129, 22.118], [3.499, 5.094, 14.394], [6.92, 4.117, 16.492], [9.596, 0.51, 16.2], [2.189, 6.0, 17.1], [8.456, 3.982, 14.803], [5.071, 4.841, 17.355], [9.323, 2.989, 17.765], [9.731, 7.68, 12.161], [5.252, 9.811, 14.878], [6.714, 1.27, 10.969], [2.069, 6.481, 15.043], [10.302, 9.453, 13.194], [7.372, 8.404, 14.111], [0.785, 2.784, 16.227], [1.136, 0.682, 12.3], [3.864, 1.392, 14.187], [7.279, 2.43, 13.868], [6.067, 6.079, 14.19], [7.957, 2.862, 11.853]]}, "run_times": ["melt and quench of 2 cells with the learned potential PET-MAD, 64 runs (163 atoms): 2,283 to 5,986 s each on 4 vCPUs (AMD EPYC, Intel Xeon).", "r²SCAN relaxation in VASP, 127 runs (163 atoms): 1,312 to 5,011 s each on 16 vCPUs (AMD EPYC, Intel Xeon).", "HSE06 single point in VASP, 4 runs (163 atoms): 970 to 1,998 s each on 16 vCPUs (AMD EPYC)."]}